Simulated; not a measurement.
{"formula": "La2BiSb4", "space_group": "P-4m2", "property": "relaxed structure and formation energy", "method": {"name": "r²SCAN+rVV10", "program": "dft"}, "notes": ["A learned potential took the relaxation's first steps, and DFT finished it. No distortion of lower symmetry was looked for, except any that an order of spins or orbitals brings, so the crystal may be unstable against one.", "The values with spin–orbit coupling rest on a further run, with no atom moved. All the others leave it out.", "The hull is built from a list of measured and predicted phases of these elements, in the same method. Most of those were relaxed by a learned potential and then loosely by DFT, which in a few left the potential's cell as it was.", "Without spin–orbit coupling, which lowers free atoms of Tl, Pb, Bi and Po, the cohesive energy is too high.", "The states at the Fermi level are averaged over about 0.1 eV.", "A label such as Sb1 counts that element's sites, in the structure's order.", "The formation energy is relative to double hcp La, rhombohedral Bi and rhombohedral Sb.", "Our list of phases has no other structure of this formula, so none was compared."], "values": {"formation_energy_eV_per_atom": -0.81, "energy_above_hull_meV_per_atom": 84, "cohesive_energy_eV_per_atom": 3.98, "band_gap_eV": 0.0, "states_at_fermi_level_per_eV_per_atom": 0.39, "unenhanced_sommerfeld_coefficient_mJ_per_K2_per_mol_of_atoms": 0.91, "density_g_per_cm3": 7.13, "volume_Å3_per_atom": 32.4, "magnetic_order": "none", "formation_energy_with_spin_orbit_eV_per_atom": -0.81, "band_gap_with_spin_orbit_eV": 0.0, "states_at_fermi_level_with_spin_orbit_per_eV_per_atom": 0.38, "dimensions_of_bonding": 3, "is_polar": false, "nearest_neighbours_Å": {"Bi–Sb": 3.12, "Sb–Sb": 3.12, "La–Sb": 3.3}, "neighbours": {"La": "8 Sb (4 at 3.30 and 4 at 3.35 Å) and 2 Bi at 3.98 Å", "Bi": "4 Sb at 3.12 Å and 4 La at 3.98 Å", "Sb1": "4 Sb at 3.12 Å and 4 La at 3.35 Å", "Sb2": "4 Sb at 3.12 Å and 4 La at 3.35 Å", "Sb3": "2 Bi at 3.12 Å and 4 La at 3.30 Å"}, "lowest_mixture_of_other_formulas": [{"formula": "LaSb2", "space_group": "Cmce", "share_of_atoms": 0.857, "formation_energy_eV_per_atom": -1.043, "structure_is_from": "the Materials Project"}, {"formula": "Bi", "share_of_atoms": 0.143}], "energy_above_that_mixture_meV_per_atom": 84}, "structure": {"cell": {"a": 4.405, "c": 11.685}, "sites": [["La", "2g", 0, 0.5, 0.2835], ["Bi", "1a", 0, 0, 0], ["Sb", "1c", 0.5, 0.5, 0.5], ["Sb", "1d", 0, 0, 0.5], ["Sb", "2g", 0, 0.5, 0.8105]], "relaxed_in": "r²SCAN+rVV10", "before_relaxation": {"source": "a calculated one from the Alexandria database", "space_group": "P-4m2", "cell": {"a": 4.45, "c": 11.62}, "sites": [["La", "2g", 0, 0.5, 0.2828], ["Bi", "1a", 0, 0, 0], ["Sb", "1c", 0.5, 0.5, 0.5], ["Sb", "1d", 0, 0, 0.5], ["Sb", "2g", 0, 0.5, 0.8062]]}}, "notes_on_the_results": {"notes": ["No moments survive from a start with parallel spins."], "on_the_method": {"known_error": "On compounds with a large volume per atom in our tests, it missed measured formation enthalpies by 0.06 eV per atom and volumes by 1.7% on average. Its competing phases and elements may have used any of our builds. Put on one zero, their energies agreed within 0.13 meV per atom in nine of ten, but about one magnetic run in fifty ended in another state."}}, "run_times": {"relaxation_and_ground_state": ["The learned potential PET-MAD, first guess at the structure, which DFT may not use (7 atoms): 14 s on 4 vCPUs (Intel Xeon).", "r²SCAN+rVV10 single point, 4 runs (7 atoms): from 6 s (128 k-points, light settings) to 12 s (384 k-points) on 4 vCPUs (AMD EPYC), summing to 37 s.", "r²SCAN+rVV10 relaxation, 2 runs (7 atoms): 10 s (196 k-points, 5 steps) and 11 s (384 k-points, 4 steps) on 16 vCPUs (AMD EPYC).", "r²SCAN+rVV10 single point with band energies (7 atoms, 196 k-points, bands at 121 k-points): 10 s on 16 vCPUs (AMD EPYC).", "r²SCAN+rVV10 single point with density of states (7 atoms, 147 k-points, 1,176-point k-mesh for the density of states): 13 s on 16 vCPUs (AMD EPYC).", "r²SCAN+rVV10+SOC single point with density of states (7 atoms, 147 k-points, 1,176-point k-mesh for the density of states): 34 s on 16 vCPUs (AMD EPYC).", "Together these used 24 vCPU-minutes."]}}